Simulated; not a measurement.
{"formula": "La2HfPt4Si3", "space_group": "P-4m2", "property": "Bader charges", "method": {"name": "r²SCAN, with Bader's analysis of the density", "program": "our DFT code", "known_error": "In our tests on over 100 crystals, our DFT code's and VASP's mean charges of an element differed by 0.01 e in the median, and by about 0.3 e at most, in perchlorates, where our DFT code's match a calculation with all the electrons."}, "notes": ["Sites are numbered by element in the order of the structure's list, and are given only where an element's atoms differ by 0.05 e or more.", "A Bader charge is not an oxidation state: in a salt it's usually smaller, and in an alloy it also counts how the atoms share the space.", "Our own script averages the atoms' charges, and gives any maximum of the density on a bond between two like atoms of a non-metal or metalloid to those atoms.", "Electrons between the atoms, as in an electride, count as an atom's unless the density has a maximum there.", "The values leave out spin–orbit coupling."], "structure": {"cell": {"a": 4.336, "c": 10.265}, "sites": [["La", "2g", 0, 0.5, 0.2607], ["Hf", "1a", 0, 0, 0], ["Pt", "1c", 0.5, 0.5, 0.5], ["Pt", "1d", 0, 0, 0.5], ["Pt", "2g", 0, 0.5, 0.8574], ["Si", "1b", 0.5, 0.5, 0], ["Si", "2g", 0, 0.5, 0.6224]], "relaxed_in": "r²SCAN", "starting_structure": "a calculated one from the Alexandria database"}, "values": {"mean_charges_e": {"La": 1.6, "Hf": 1.59, "Pt": -1.57, "Si": 0.49}, "charges_of_unlike_sites_e": {"Pt1": -1.24, "Pt2": -1.22, "Pt3": -1.9, "Si1": 0.04, "Si2": 0.72}, "mean_basin_volumes_Å3": {"La": 20.6, "Hf": 14.1, "Pt": 24.0, "Si": 14.0}}, "ground_state": {"method": "r²SCAN", "program": "our DFT code", "energy_above_hull_meV_per_atom": 67, "magnetic_order": "none"}, "run_times": {"this_property": ["Our DFT code, r²SCAN single point with Bader charges (10 atoms, 486 k-points): 66 s on 4 vCPUs (AMD EPYC)."]}}